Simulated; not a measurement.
{"material": "amorphous Ge₂₈As₂₁Se₅₁", "nominal_atomic_percent": {"As": 21.0, "Ge": 28.0, "Se": 51.0}, "how_its_cells_were_made": "A learned potential (a NEP) cooled 6 melts of about 100 atoms (starting temperature 1200 K) at 0.7 K/ps, under 0.3 GPa, and another, PET-MAD, annealed them. VASP, in r²SCAN+rVV10 without spin, then relaxed each glass's atoms and volume at 0 K. The melts were cooled under a load, which was chosen to bring six trial glasses near their measured densities. So fast a quench leaves more disorder than a real glass has, and the composition may really crystallise or unmix.", "cell": "Number 5 of 6. One cell's values scatter about the glass's.", "atoms_in_the_cell": {"As": 20, "Ge": 27, "Se": 49}, "structure": {"method": "A learned potential's quench, last relaxed in r²SCAN+rVV10 by our DFT code.", "cubic_cell_side_angstrom": 13.993, "positions_angstrom": {"As": [[8.91, 10.71, 1.9], [1.91, 11.29, 11.17], [12.16, 6.2, 5.22], [10.36, 9.81, 5.16], [5.2, 3.31, 4.9], [1.17, 9.12, 3.47], [3.9, 6.73, 7.61], [8.45, 9.07, 3.74], [8.75, 12.87, 10.59], [0.98, 7.49, 12.03], [1.49, 12.71, 5.07], [2.0, 9.86, 0.29], [9.64, 13.45, 8.31], [10.57, 0.07, 11.81], [10.03, 8.8, 7.35], [0.37, 1.37, 7.29], [3.71, 10.79, 12.76], [3.28, 9.95, 2.38], [2.53, 7.48, 13.91], [11.82, 8.29, 3.86]], "Ge": [[0.8, 5.03, 11.91], [1.14, 7.1, 1.92], [12.05, 11.29, 11.16], [12.03, 10.15, 7.98], [1.94, 13.74, 11.27], [7.42, 12.46, 2.88], [12.81, 7.58, 13.21], [3.59, 3.04, 12.73], [2.33, 7.43, 4.89], [12.38, 4.54, 11.65], [13.33, 10.69, 1.34], [3.87, 12.74, 0.3], [8.1, 5.49, 8.31], [7.61, 6.63, 12.17], [0.16, 2.57, 9.45], [0.99, 11.89, 7.41], [7.18, 13.03, 5.91], [6.39, 1.64, 0.0], [8.59, 4.52, 5.06], [9.69, 2.28, 12.48], [5.63, 8.81, 10.5], [3.63, 11.77, 9.43], [2.42, 1.05, 4.79], [6.62, 3.44, 10.91], [13.11, 1.32, 4.01], [11.5, 13.49, 1.31], [6.55, 2.52, 6.88]], "Se": [[12.01, 3.58, 9.5], [11.2, 6.59, 11.78], [7.02, 3.81, 3.4], [6.19, 1.21, 11.64], [11.28, 1.56, 2.5], [10.98, 11.67, 2.81], [6.1, 8.52, 12.78], [8.36, 0.22, 4.21], [7.56, 6.37, 6.08], [5.8, 3.98, 8.68], [13.87, 0.92, 11.15], [11.88, 9.74, 13.5], [1.68, 4.09, 13.87], [11.29, 6.72, 7.37], [3.53, 8.09, 9.65], [1.57, 6.73, 7.05], [1.14, 1.92, 2.97], [5.85, 11.17, 10.11], [9.64, 10.68, 10.78], [6.3, 13.2, 0.55], [8.46, 2.6, 0.51], [3.3, 10.96, 7.28], [8.47, 11.61, 7.29], [6.1, 0.32, 7.6], [12.69, 2.59, 6.02], [5.52, 5.18, 11.99], [13.14, 13.04, 4.62], [13.1, 9.4, 9.91], [4.53, 7.97, 5.6], [8.91, 2.78, 6.68], [4.69, 2.88, 0.95], [8.95, 3.72, 10.69], [11.86, 12.58, 8.41], [11.68, 3.18, 13.45], [3.39, 0.2, 9.46], [2.15, 5.55, 3.42], [7.58, 7.58, 9.73], [5.91, 11.58, 4.51], [2.87, 12.35, 2.45], [4.7, 1.08, 4.1], [2.36, 2.55, 6.64], [9.96, 7.67, 2.46], [9.72, 13.09, 13.81], [13.58, 13.0, 0.42], [2.6, 0.56, 13.43], [1.85, 4.2, 9.92], [12.95, 6.35, 1.28], [10.72, 4.63, 4.04], [13.65, 10.01, 6.26]]}}, "density": {"method": "The volume that VASP's r²SCAN+rVV10 gave after the learned potential's quench.", "known_error": "It was about 4% under the measured density in 32 chalcogenide glasses and films.", "g_per_cm3": 4.44}, "thermal_conductivity": {"method": "Calculated by the harmonic theory of Allen and Feldman, in r²SCAN+rVV10 without spin, by our plane-wave PAW DFT code. That relaxed the cell's atoms again at its volume, to 0.003 eV/Å, and found its force constants by perturbation theory, at 300 eV and Γ. They were interpolated to 4×4×4 wavevectors, with the long-ranged forces of the Born charges. A mode's diffusivity sums its couplings to the others by the heat flux, and we gave that sum's delta function a Gaussian's standard deviation of 0.43 meV, which is four spacings of the lower half of the modes. The modes have Bose–Einstein statistics, and the structure is frozen at every temperature. Anharmonicity, the long free paths of sound waves, any electrons' heat and a film's interfaces are left out.", "known_error": "It usually reads low, and it failed its check on changes. For about 35 chalcogenide glasses and films at room temperature, it gave a median of about 0.75 of the measured value, and 0.6 to 1.15 for eight in ten. Most bulk selenides read about 0.7, as did Ge₂Sb₂Te₅, the best-measured film, while one laboratory's films and two Te-rich glasses mostly read high. It followed the changes among bulk Ge–Ga–Se glasses, but among like tellurides it did worse than assuming none. Other temperatures are unchecked, and many such glasses soften or crystallise below 600 K.", "at_300_k_w_per_m_k": 0.164, "along_x_y_and_z_at_300_k_w_per_m_k": [0.151, 0.16, 0.18], "by_temperature_w_per_m_k": {"100 K": 0.145, "150 K": 0.155, "200 K": 0.16, "250 K": 0.162, "300 K": 0.164, "400 K": 0.165, "500 K": 0.166, "600 K": 0.166}}, "dielectric_response": {"method": "Perturbation theory in r²SCAN+rVV10 by our DFT code, on one shifted k-point, with the ions' part from the harmonic modes at Γ. One soft mode can dominate that part in a cell.", "known_error": "These weren't checked against measurements, and defect levels in a quenched cell's gap can inflate them. In 99 chalcogenide cells the electronic constant was a median 6% above that of a method in VASP, and the static one 9%. In this cell, the program warned that the k-points may be too few for this response.", "electronic_dielectric_constant": 8.39, "static_dielectric_constant": 12.5, "mean_born_charges_e": {"As": 0.41, "Ge": 2.26, "Se": -1.41}}, "run_times": ["r²SCAN+rVV10 relaxation, perturbation theory with a field and Allen–Feldman sums in our DFT code (96 atoms): 886 s on 16 vCPUs (AMD EPYC)."]}